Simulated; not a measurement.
{"formula": "Na2BaPbCl6", "space_group": "R3", "property": "relaxed structure and formation energy", "method": {"name": "r²SCAN+rVV10", "program": "dft"}, "notes": ["A learned potential took the relaxation's first steps, and DFT finished it. No distortion of lower symmetry was looked for, except any that an order of spins or orbitals brings, so the crystal may be unstable against one.", "The values with spin–orbit coupling rest on a further run, with no atom moved. All the others leave it out. In our tests on four compounds of Pb, formation energies lay 0.12 eV per atom below measured enthalpies on average without the coupling, and 0.03 below with it.", "The hull is built from a list of measured and predicted phases of these elements, in the same method. Most of those were relaxed by a learned potential and then loosely by DFT, which in a few left the potential's cell as it was.", "Without spin–orbit coupling, which lowers free atoms of Tl, Pb, Bi and Po, the cohesive energy is too high.", "A label such as Na1 counts that element's sites, in the structure's order.", "The formation energy is relative to bcc Na, bcc Ba, fcc Pb and Cl₂ molecules.", "Our list of phases has no other structure of this formula, so none was compared.", "Without spin–orbit coupling, the gap in r²SCAN+rVV10 of a halide of Tl or Pb is typically about 10% too narrow.", "With spin–orbit coupling a gap in r²SCAN+rVV10 is usually too narrow, so it needn't be nearer the real one than the gap without."], "values": {"formation_energy_eV_per_atom": -2.143, "energy_above_hull_meV_per_atom": 64, "cohesive_energy_eV_per_atom": 3.69, "band_gap_eV": 4.52, "gap_is_direct": false, "least_direct_gap_eV": 4.57, "density_g_per_cm3": 3.55, "volume_Å3_per_atom": 28.25, "magnetic_order": "none", "formation_energy_with_spin_orbit_eV_per_atom": -2.111, "band_gap_with_spin_orbit_eV": 3.93, "least_direct_gap_with_spin_orbit_eV": 3.98, "dimensions_of_bonding": 3, "is_polar": true, "nearest_neighbours_Å": {"Na–Cl": 2.7, "Pb–Cl": 2.89, "Ba–Cl": 3.04}, "neighbours": {"Na1": "6 Cl (3 at 2.71 and 3 at 2.77 Å) [NaCl₆ octahedron, angles 84 to 98°]", "Na2": "6 Cl (3 at 2.70 and 3 at 2.80 Å) [NaCl₆ octahedron, angles 81 to 100°]", "Ba": "6 Cl (3 at 3.04 and 3 at 3.14 Å) [BaCl₆ octahedron, angles 74 to 112°]", "Pb": "6 Cl (3 at 2.89 and 3 at 2.93 Å) [PbCl₆ octahedron, angles 78 to 108°]", "Cl1": "2 Na at 2.70 and 2.77 Å, 1 Pb at 2.93 Å and 1 Ba at 3.14 Å", "Cl2": "2 Na at 2.71 and 2.80 Å, 1 Pb at 2.89 Å and 1 Ba at 3.04 Å"}, "shortest_distances_of_other_pairs_Å": {"Na–Pb": 3.85, "Na–Ba": 3.94}, "lowest_mixture_of_other_formulas": [{"formula": "NaCl", "space_group": "Fm-3m", "share_of_atoms": 0.4, "formation_energy_eV_per_atom": -2.147, "structure_is_from": "the Materials Project"}, {"formula": "BaCl2", "space_group": "Pnma", "share_of_atoms": 0.3, "formation_energy_eV_per_atom": -3.03, "structure_is_from": "the Materials Project"}, {"formula": "PbCl2", "space_group": "Pnma", "share_of_atoms": 0.3, "formation_energy_eV_per_atom": -1.464, "structure_is_from": "the Materials Project"}], "energy_above_that_mixture_meV_per_atom": 64}, "structure": {"cell": {"a": 7.298, "c": 18.376}, "sites": [["Na", "3a", 0, 0, 0], ["Na", "3a", 0, 0, 0.494], ["Ba", "3a", 0, 0, 0.2146], ["Pb", "3a", 0, 0, 0.7033], ["Cl", "9b", 0.0338, 0.3159, 0.0925], ["Cl", "9b", 0.0232, 0.6128, 0.2617]], "relaxed_in": "r²SCAN+rVV10", "before_relaxation": {"source": "a calculated one from the Alexandria database", "space_group": "R3", "cell": {"a": 7.401, "c": 19.479}, "sites": [["Na", "3a", 0, 0, 0], ["Na", "3a", 0, 0, 0.4934], ["Ba", "3a", 0, 0, 0.206], ["Pb", "3a", 0, 0, 0.6978], ["Cl", "9b", 0.0203, 0.3129, 0.0937], ["Cl", "9b", 0.026, 0.6268, 0.2634]]}}, "notes_on_the_results": {"notes": ["Through its 6 Cl, Na1 shares a face with 1 Ba, edges with 3 Pb, and corners with 6 Na (Na–Cl–Na 140 to 146°) and 3 Ba. Through its 6 Cl, Na2 shares a face with 1 Pb, edges with 3 Ba, and corners with 6 Na (Na–Cl–Na 140 to 146°) and 3 Pb. Through its 6 Cl, Ba shares a face with 1 Na, edges with 3 Na, and corners with 3 Na and 6 Pb. Through its 6 Cl, Pb shares a face with 1 Na, edges with 3 Na, and corners with 3 Na and 6 Ba.", "No moments survive from a start with parallel spins.", "The band gap is indirect, from a point near k = (0.17, 0.11, 0.06) to the zone-boundary point k = (0, 0, 1.5). The least direct gap lies at the zone-boundary point k = (0, 0, 1.5). Here k is in the reciprocal axes of the conventional cell."], "on_the_method": {"known_error": "On compounds with a large volume per atom in our tests, it missed measured formation enthalpies by 0.06 eV per atom and volumes by 1.7% on average. Its competing phases and elements may have used any of our builds. Put on one zero, their energies agreed within 0.13 meV per atom in nine of ten, but about one magnetic run in fifty ended in another state."}}, "run_times": {"relaxation_and_ground_state": ["The learned potential PET-MAD, first guess at the structure, which DFT may not use (10 atoms): 13 s on 4 vCPUs (AMD EPYC).", "r²SCAN+rVV10 single point, 3 runs (10 atoms): from 9 s (3×3×3 k-mesh) to 19 s (5×5×5 k-mesh) on 4 vCPUs (Intel Xeon), summing to 43 s.", "r²SCAN+rVV10 relaxation (10 atoms, 3×3×3 k-mesh, 5 steps): 17 s on 4 vCPUs (Intel Xeon).", "r²SCAN+rVV10 single point with band energies (10 atoms, 50 k-points, bands at 42 k-points): 10 s on 16 vCPUs (Intel Xeon).", "r²SCAN+rVV10 single point with band energies (10 atoms, 50 k-points, bands at 18 k-points): 18 s on 4 vCPUs (Intel Xeon).", "r²SCAN+rVV10+SOC single point with band energies, 2 runs (10 atoms, 3×3×3 k-mesh): 11 s (bands at 11 k-points) and 18 s (with a search for the band edges over many further k-points) on 16 vCPUs (Intel Xeon).", "Together these used 16 vCPU-minutes."]}}